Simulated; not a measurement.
{"formula": "SrVSi2O6", "space_group": "C2/c", "property": "refractive index and optical absorption", "method": {"name": "r²SCAN+U by independent particles, moved to HSE06's gap, without excitons, local fields, phonons or spin–orbit coupling", "program": "dft", "known_error": "We have no test on magnets, and in our tests on 54 other crystals with direct gaps over 1.2 eV, it missed the refractive index measured below the gap by 3% on average."}, "notes": ["In a magnet one shift for all transitions is crude, and those within an ion's own shell, which colour many such crystals, are missing.", "The onsets share the error of HSE06's gap. In our tests on seven magnetic oxides of Ti or V, HSE06's gap was 0.9 to 2.2 eV wider than the measured one.", "The remaining notes are on the crystal's structure and ground state.", "In our tests on oxides, the gap in r²SCAN with a U missed measured ones by 0.5 eV on average, and was about as often too wide as too narrow.", "r²SCAN+U can choose the wrong magnetic order, or give one to a crystal that really has none."], "structure": {"cell": {"a": 9.975, "b": 9.307, "c": 5.26, "beta": 103.8}, "sites": [["Sr", "4e", 0, 0.1969, 0.25], ["V", "4e", 0, 0.592, 0.25], ["Si", "8f", 0.2149, 0.0908, 0.782], ["O", "8f", 0.1196, 0.4176, 0.1471], ["O", "8f", 0.1437, 0.2424, 0.7042], ["O", "8f", 0.1536, 0.0156, 0.0197]], "relaxed_in": "r²SCAN+U (U = 1 eV on V)", "starting_structure": "a guess, made by putting other elements into another crystal's structure, and relaxing or resizing it with learned potentials"}, "values": {"refractive_index_at_long_wavelengths": 1.74, "electronic_permittivity": 3.04, "refractive_index_at_589_nm": 1.76, "refractive_index_at_589_nm_by_polarisation": {"at 18° from a": 1.75, "along b": 1.77, "at 32° from c": 1.78}, "birefringence_at_long_wavelengths": 0.03, "birefringence_at_589_nm": 0.032, "abbe_number": 53, "onset_of_direct_absorption_at_1_per_μm_eV": 4.67, "onset_above_band_gap_eV": 1.2, "onset_of_direct_absorption_at_10_per_μm_eV": 5.28, "direct_absorption_at_589_nm_per_μm": 0, "efficiency_of_an_ideal_solar_cell_0.5_μm_thick_by_direct_absorption_percent": 0.0}, "ground_state": {"method": "r²SCAN+U", "program": "dft", "energy_above_hull_meV_per_atom": 0, "magnetic_order": "antiferromagnetic"}, "notes_on_the_results": {"notes": ["Every transition is moved up by 0.84 eV, which makes the least direct gap 3.48 eV, as in HSE06. That is also its band gap.", "The transition across r²SCAN+U's least direct gap, at Γ, is forbidden or nearly so: its Kane energy 2|p|²/m is under 0.01 eV. No transition at that point up to 3.0 eV higher has a mean Kane energy of 1 eV.", "Direct absorption that is under 1 per μm, but can still matter in a thick piece, begins at the least direct gap of 3.48 eV.", "Some polarisation reaches 1 per μm at 4.62 eV, and at 4.75 eV all of them do, a spread of 0.13 eV. The first polarisation lies nearly perpendicular to the bc plane and the last nearly perpendicular to the ab plane, 77° apart.", "Up to 10 eV, the mean ε₂, smoothed by 0.1 eV, has peaks of 0.61 at 5.4 eV and 0.48 at 6.6 eV."]}, "run_times": {"this_property": ["HSE06 single point with band energies (20 atoms, 36 k-points, bands at 4 k-points, spin-polarised): 51 s on 16 vCPUs (AMD EPYC).", "r²SCAN+U single point with independent-particle optics (20 atoms, 180 k-points, 45-point k-mesh for the optics, 142 bands, k·p interpolation between the k-points, spin-polarised): 87 s on 16 vCPUs (AMD EPYC).", "r²SCAN+U single point with independent-particle optics (20 atoms, 180 k-points, 1 k-point for the optics, 51 empty bands, spin-polarised): 69 s on 16 vCPUs (AMD EPYC).", "Together these used 55 vCPU-minutes."]}}